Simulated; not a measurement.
{"material": "GaN, as a (0001) film at 0% biaxial strain", "series": ["Wurtzites, in a cell of 48 formula units, as a film at 0% strain: the host changes", "GaN, in a cell of 48 formula units, as a film: the strain changes"], "method": "Plane-wave PAW DFT in our DFT code, with static nuclei, in a neutral periodic cell of 48 formula units, Ga48N48. Structures were searched with the learned potential PET-MAD, which also proposed the steps, and relaxed on r²SCAN+rVV10's forces at the k-point (¼, ¼, ¼). Values in r²SCAN, PBEsol and LDA are each relaxed again in that functional, on its own lattice, and HSE06's are single points on the r²SCAN+rVV10 structures. Energies, gaps and charges are taken on four k-points that include Γ, after a search for lower electronic states, which also tries spin in the main method, and in the others if the gap is narrow. A gap is between the last filled and the first empty level there, a defect's included. The smooth cutoff is centred at 570 eV, or 510 eV in HSE06. The film is a bulk cell with no surfaces, whose plane is held at this strain from the same composition's stress-free wurtzite phase (positive is tensile). Its height is free. The RPA (with screening to 400 eV) is a single point on r²SCAN's orbitals, with the r²SCAN+rVV10 structures folded back to their small cells (8×8×5 k-points for 4 atoms). Coordinations are Hoppe's effective ones, with their weighted bond lengths. Uniform reversal is a climbing elastic band on which the columns of atoms along c are held in step. The atoms are otherwise free. A barrier is its top over the starting state. That top wasn't tested for a second unstable direction, so a lower way may lie beside it. The polarisation is half the charge that a reversal moves along c, by Berry phases. Those phases, and the images' and the reversed state's energies, are at (¼, ¼, ¼). The steepest slope is the field along c at which the band's own path would run downhill throughout. Nothing is relaxed in a field, so it only estimates the intrinsic coercive field. Real films switch by nuclei and moving walls, at lower fields. The free path holds no atoms, and its barrier depends on the cell's size. It was searched with PET-MAD, on which its way between the saddles rests. The other methods have only the saddle that is highest in the main one.", "known_errors": ["The checks against measurements give mean differences, for r²SCAN+rVV10 unless another method is named. Our marks were set beforehand. A value's is in brackets, and changes between compositions or stresses have to be within 50% of their size, with 80% going the right way.", "The polarisation, against the remanent one of AlScN, AlBN, AlYN, AlGdN, GaScN and ZnMgO films: 7% off on 15 values (mark 10%); the changes are 37% off; 6 of 6 go the right way. This met our marks.", "The steepest slope of a uniform reversal's energy against its polarisation, in stress-free cells, against alloy films' coercive fields: 4.0 times as large on 9 values (mark 50%). This missed our marks. In clamped AlScN it's 6 times. Films switch by nuclei and moving walls.", "That slope's relative changes, against those of coercive fields: the changes are 39% off; 12 of 14 go the right way. This met our marks.", "Barriers have no measured values. Other dopants weren't checked, nor the effects of vacancies.", "VASP's r²SCAN+rVV10 differs by 1% on 6 barriers (of 228 meV per formula unit on average).", "In undoped crystals, on 24 barriers (of 409 meV per formula unit on average), the differences from the RPA are 3% for r²SCAN+rVV10, 4% for r²SCAN, 8% for PBEsol, 4% for LDA and 2% for HSE06.", "The free path is searched twice, the second time harder, and the lower sound one is kept. ", "Our DFT code warns that the Berry phases' mesh is coarse, but 2×2×4 k-points changed 7 polarisations by 0.2% at most.", "Another quasi-random arrangement of the dopants changed 12 uniform barriers by 4% on average, and 19 meV per formula unit at most."], "starting_state": {"r²SCAN+rVV10": {"a_A": 3.177, "c_A": 5.174, "c_over_a": 1.629, "mean_u": 0.3767, "least_and_most_buckling_of_a_column_A": [0.64, 0.64], "volume_per_cation_site_A3": 22.61, "by_element": {"Ga": {"coordination": 4.0, "bond_A": 1.944, "bader_charge_e": 1.67}, "N": {"coordination": 4.0, "bond_A": 1.944, "bader_charge_e": -1.67}}, "mean_stress_in_the_plane_GPa": -0.1}, "gap_eV": {"r²SCAN+rVV10": 2.37, "HSE06": 3.26}}, "uniform_reversal": {"by the layered hexagonal structure": {"motion": "Each buckled layer flattens, and buckles the other way.", "barrier_meV_per_formula_unit": {"r²SCAN+rVV10": 586.3, "r²SCAN": 577.3, "PBEsol": 559.0, "LDA": 587.4, "HSE06": 584.1, "RPA@r²SCAN": 597.7}, "polarisation_uC_per_cm2": {"r²SCAN+rVV10": 134.2, "r²SCAN": 133.6, "PBEsol": 133.6, "LDA": 136.6}, "steepest_slope_as_a_field_there_and_back_MV_per_cm": {"r²SCAN+rVV10": [47.4, 47.4], "r²SCAN": [46.9, 46.9], "PBEsol": [45.1, 45.1], "LDA": [47.7, 47.7]}, "reversed_state's_energy_meV_per_formula_unit": {"r²SCAN+rVV10": 0.0, "r²SCAN": 0.0, "PBEsol": 0.0, "LDA": 0.0}, "r²SCAN+rVV10": {"anions'_mean_travel_against_the_cations_A": 1.276, "effective_charge_of_an_anion_over_that_travel_e": -2.97, "images": {"charge_switched_uC_per_cm2": [0.0, 10.6, 30.9, 53.9, 79.9, 106.9, 134.2, 161.4, 188.4, 214.5, 237.7, 258.0, 268.3], "energy_meV_per_formula_unit": [0.0, 21.5, 115.3, 264.4, 427.0, 544.8, 587.0, 544.9, 427.0, 263.9, 113.7, 20.9, 0.0], "largest_force_left_eV_per_A": 0.03}}, "top": {"r²SCAN+rVV10": {"a_A": 3.177, "c_A": 5.052, "c_over_a": 1.59, "mean_u": 0.5, "least_and_most_buckling_of_a_column_A": [0.0, 0.0], "volume_per_cation_site_A3": 22.08, "by_element": {"Ga": {"coordination": 3.0, "bond_A": 1.836, "bader_charge_e": 1.71}, "N": {"coordination": 3.0, "bond_A": 1.836, "bader_charge_e": -1.71}}, "mean_stress_in_the_plane_GPa": -19.5}, "gap_eV": {"r²SCAN+rVV10": 2.45, "HSE06": 3.31}}}}, "lowest_free_path_found": {"search": "PET-MAD relaxed 10 paths, towards 1 reversed state. The one that was kept, by its r²SCAN+rVV10 top, began as the route by the layered hexagonal structure, taken by single columns. It has 22 high summits in PET-MAD, of which r²SCAN+rVV10 refined 1.", "barrier_meV_per_formula_unit": {"r²SCAN+rVV10": 128.0, "r²SCAN": 121.4, "PBEsol": 120.1, "LDA": 128.4, "HSE06": 119.5}, "r²SCAN+rVV10": {"barrier_eV_per_cell": 6.14, "barrier_over_the_lowest_uniform_one": 0.22, "columns_at_the_top": {"under a fifth of the way": 18, "on their way": 1, "over four fifths of the way": 5}}, "top": {"r²SCAN+rVV10": {"a_A": 3.177, "c_A": 5.267, "c_over_a": 1.658, "mean_u": 0.4324, "least_and_most_buckling_of_a_column_A": [-0.66, 0.68], "volume_per_cation_site_A3": 23.01, "by_element": {"Ga": {"coordination": 3.9, "bond_A": 1.935, "bader_charge_e": 1.67}, "N": {"coordination": 3.9, "bond_A": 1.935, "bader_charge_e": -1.67}}, "mean_stress_in_the_plane_GPa": -2.4}, "gap_eV": {"r²SCAN+rVV10": 2.26, "HSE06": 3.15}}}, "changes": {"from": "GaN, stress-free", "the barrier to uniform reversal by the layered hexagonal structure, in meV per formula unit": {"r²SCAN+rVV10": 96.1, "r²SCAN": 81.9, "PBEsol": 90.9, "LDA": 100.4, "HSE06": 94.4, "RPA@r²SCAN": 109.4, "methods_agree_on_the_sign": "yes"}, "the barrier on the lowest free path found, in meV per formula unit": {"r²SCAN+rVV10": 1.8, "r²SCAN": 1.4, "PBEsol": 1.6, "LDA": 1.8, "HSE06": 3.1, "methods_agree_on_the_sign": "too close to tell"}, "the polarisation that reverses by the layered hexagonal structure, in μC/cm²": {"r²SCAN+rVV10": 0.0, "r²SCAN": 0.1, "PBEsol": -0.1, "LDA": 0.0, "methods_agree_on_the_sign": "too close to tell"}}, "r²SCAN+rVV10_structure_at_the_top_by_the_layered_hexagonal_structure": {"cell_A": [[9.53, 0.0, 0.0], [0.0, 11.005, 0.0], [0.0, 0.0, 10.104]], "fractional_positions": {"Ga": "0.0000 0.0000 0.9692; 0.1667 0.2500 0.9692; 0.0000 0.1667 0.2192; 0.1666 0.4167 0.2192; 0.0000 0.0000 0.4692; 0.1667 0.2500 0.4692; 0.0000 0.1667 0.7192; 0.1666 0.4167 0.7192; 0.0000 0.5000 0.9692; 0.1667 0.7500 0.9692; 0.0000 0.6667 0.2192; 0.1666 0.9167 0.2192; 0.0000 0.5000 0.4692; 0.1667 0.7500 0.4692; 0.0000 0.6667 0.7192; 0.1666 0.9167 0.7192; 0.3334 0.0000 0.9692; 0.5000 0.2500 0.9692; 0.3333 0.1667 0.2192; 0.5000 0.4167 0.2192; 0.3334 0.0000 0.4692; 0.5000 0.2500 0.4692; 0.3333 0.1667 0.7192; 0.5000 0.4167 0.7192; 0.3334 0.5000 0.9692; 0.5000 0.7500 0.9692; 0.3333 0.6667 0.2192; 0.5000 0.9167 0.2192; 0.3334 0.5000 0.4692; 0.5000 0.7500 0.4692; 0.3333 0.6667 0.7192; 0.5000 0.9167 0.7192; 0.6667 0.0000 0.9692; 0.8334 0.2500 0.9692; 0.6666 0.1667 0.2192; 0.8333 0.4167 0.2192; 0.6667 0.0000 0.4692; 0.8334 0.2500 0.4692; 0.6666 0.1667 0.7192; 0.8333 0.4167 0.7192; 0.6667 0.5000 0.9692; 0.8334 0.7500 0.9692; 0.6666 0.6667 0.2192; 0.8333 0.9167 0.2192; 0.6667 0.5000 0.4692; 0.8334 0.7500 0.4692; 0.6666 0.6667 0.7192; 0.8333 0.9167 0.7192", "N": "0.0000 0.0000 0.2192; 0.1667 0.2500 0.2192; 0.0000 0.1667 0.4692; 0.1666 0.4167 0.4692; 0.0000 0.0000 0.7192; 0.1667 0.2500 0.7192; 0.0000 0.1667 0.9692; 0.1666 0.4167 0.9692; 0.0000 0.5000 0.2192; 0.1667 0.7500 0.2192; 0.0000 0.6667 0.4692; 0.1666 0.9167 0.4692; 0.0000 0.5000 0.7192; 0.1667 0.7500 0.7192; 0.0000 0.6667 0.9692; 0.1666 0.9167 0.9692; 0.3333 0.0000 0.2192; 0.5000 0.2500 0.2192; 0.3333 0.1667 0.4692; 0.5000 0.4167 0.4692; 0.3333 0.0000 0.7192; 0.5000 0.2500 0.7192; 0.3333 0.1667 0.9692; 0.5000 0.4167 0.9692; 0.3333 0.5000 0.2192; 0.5000 0.7500 0.2192; 0.3333 0.6667 0.4692; 0.5000 0.9167 0.4692; 0.3333 0.5000 0.7192; 0.5000 0.7500 0.7192; 0.3333 0.6667 0.9692; 0.5000 0.9167 0.9692; 0.6667 0.0000 0.2192; 0.8333 0.2500 0.2192; 0.6666 0.1667 0.4692; 0.8333 0.4167 0.4692; 0.6667 0.0000 0.7192; 0.8333 0.2500 0.7192; 0.6666 0.1667 0.9692; 0.8333 0.4167 0.9692; 0.6667 0.5000 0.2192; 0.8333 0.7500 0.2192; 0.6666 0.6667 0.4692; 0.8333 0.9167 0.4692; 0.6667 0.5000 0.7192; 0.8333 0.7500 0.7192; 0.6666 0.6667 0.9692; 0.8333 0.9167 0.9692"}}, "run_times": ["one route's r²SCAN+rVV10 relaxations and elastic bands in our DFT code, with starts and steps from PET-MAD (96 atoms): 632 s on 4 vCPUs (AMD EPYC).", "a search for paths with PET-MAD, and its r²SCAN+rVV10 saddles in our DFT code (96 atoms): 2,868 s on 8 vCPUs (AMD EPYC).", "a search for paths with PET-MAD, and its r²SCAN+rVV10 saddles in our DFT code (96 atoms): 4,100 s on 16 vCPUs (AMD EPYC).", "r²SCAN+rVV10 single points in our DFT code, with a search for lower electronic states and Bader charges (96 atoms): 250 s on 8 vCPUs (AMD EPYC).", "the phases, bands and saddle relaxed again in r²SCAN, in our DFT code, with steps from PET-MAD (96 atoms): 679 s on 4 vCPUs (AMD EPYC).", "r²SCAN single points in our DFT code, with a search for lower electronic states (96 atoms): 58 s on 8 vCPUs (AMD EPYC).", "the phases, bands and saddle relaxed again in PBEsol, in our DFT code, with steps from PET-MAD (96 atoms): 382 s on 4 vCPUs (AMD EPYC).", "PBEsol single points in our DFT code, with a search for lower electronic states (96 atoms): 48 s on 8 vCPUs (AMD EPYC).", "the phases, bands and saddle relaxed again in LDA, in our DFT code, with steps from PET-MAD (96 atoms): 542 s on 4 vCPUs (AMD EPYC).", "LDA single points in our DFT code, with a search for lower electronic states (96 atoms): 40 s on 8 vCPUs (AMD EPYC).", "HSE06 single points in our DFT code, with a search for lower electronic states (96 atoms): 30 s on one H200.", "single point with r²SCAN, then the RPA, in our DFT code, 2 runs (4 atoms): 12 s each on one H200.", "single point with r²SCAN, then the RPA, in our DFT code (4 atoms): 12 s on one H100.", "r²SCAN+rVV10 single points in our DFT code, with a search for lower electronic states and Berry phases (96 atoms): 135 s on 8 vCPUs (AMD EPYC).", "r²SCAN single points in our DFT code, with a search for lower electronic states and Berry phases (96 atoms): 131 s on 8 vCPUs (AMD EPYC).", "PBEsol single points in our DFT code, with a search for lower electronic states and Berry phases (96 atoms): 90 s on 8 vCPUs (AMD EPYC).", "LDA single points in our DFT code, with a search for lower electronic states and Berry phases (96 atoms): 87 s on 8 vCPUs (AMD EPYC)."]}